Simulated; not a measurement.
{"formula": "SrSe", "space_group": "Fm-3m", "property": "surface energy and band edges", "of": {"face": "(1 1 0)", "termination": "half a plane of SrSe, with SrSe at 2.21 Å beneath it as cut"}, "method": {"name": "r²SCAN+rVV10 on a slab, with HSE06 for the band edges that are marked so", "program": "dft", "known_error": "In our tests on ten faces, ionisation energies were on average 0.4 eV off in HSE06 and 0.8 in r²SCAN, and up to 1.1 and 1.7 too low (MgO), and seven faces' affinities 0.3 and 0.4 eV off on average, and up to 0.9 and 1.2; the surface energy is untested."}, "notes": ["The cut leaves half of one plane on each side, and a face that ends in a whole plane can have very different values.", "The cut breaks 14.5 Sr–Se (3.12 Å) bonds per nm², for the two new faces together.", "The slab is bare and stoichiometric. A learned potential (PET-OMat) chose its cut and starting positions, from which r²SCAN+rVV10 relaxed it, with its middle held. A reconstruction may have been missed.", "The remaining notes are on the crystal's structure and ground state.", "The gap in r²SCAN+rVV10 is typically 20 to 30% too narrow, by our tests."], "values": {"surface_energy_J_per_m2": 0.77, "ionisation_energy_eV": 4.83, "electron_affinity_eV": 2.24, "ionisation_energy_hse06_eV": 5.1, "electron_affinity_hse06_eV": 2.04, "gap_at_face_eV": 2.59, "tensile_surface_stress_averaged_over_directions_N_per_m": 0.4, "outer_atoms_move_out_from_slab_middle_A": {"Sr": -0.21, "Se": -0.04}}, "measured": ["Measured on SrSe (Fm-3m): electron affinity 1.77 eV (temperature dependence of conductivity and thermionic emission)."], "structure": {"cell": {"a": 6.243}, "sites": [["Sr", "4a", 0, 0, 0], ["Se", "4b", 0.5, 0.5, 0.5]], "relaxed_in": "r²SCAN+rVV10", "starting_structure": "a measured one from the Crystallography Open Database", "slab": {"atoms": 40, "thickness_A": 22.1, "surface_cell": {"a": 6.24, "b": 8.83, "gamma": 90.0}}}, "ground_state": {"method": "r²SCAN+rVV10", "program": "dft", "energy_above_hull_meV_per_atom": 0, "magnetic_order": "none"}, "notes_on_the_results": {"notes": ["Another cut of this face gives 0.94 J/m²."]}, "run_times": {"this_property": ["The learned potential PET-OMat, first guess at the structure, which DFT may not use (2 atoms): 8 s on 4 vCPUs (AMD EPYC).", "The learned potential PET-OMat, screening and relaxations of candidate slabs, 3 runs (at most 128 atoms): from 22 s (1 face) to 37 s (8 faces) on 16 vCPUs, summing to 91 s.", "r²SCAN+rVV10 relaxation in a fixed cell, 2 runs (16 k-points, cell with vacuum): 12 s (10 atoms, 4 steps) and 19 s (14 atoms, 3 steps) on 4 vCPUs (AMD EPYC).", "r²SCAN+rVV10 relaxation in a fixed cell, 8 runs (cell with vacuum, 4 steps): from 10 s (14 atoms, 12 k-points) to 54 s (60 atoms, 6 k-points) on 16 vCPUs (AMD EPYC), summing to 3.3 min.", "r²SCAN+rVV10 single point, 14 runs: from 4 s (2 atoms, 200 k-points) to 42 s (44 atoms, 2 k-points, cell with vacuum) on 4 vCPUs (AMD EPYC), summing to 3.6 min.", "r²SCAN+rVV10 single point, 6 runs (cell with vacuum): from 12 s (22 atoms, 16 k-points) to 51 s (60 atoms, 8 k-points) on 16 vCPUs (AMD EPYC), summing to 2.6 min.", "r²SCAN+rVV10 single point with band energies, 5 runs (cell with vacuum): from 12 s (14 atoms, 25 k-points, bands at 23 k-points) to 92 s (60 atoms, 8 k-points, bands at 14 k-points) on 16 vCPUs (AMD EPYC), summing to 3.7 min.", "r²SCAN+rVV10 single point with band energies (2 atoms, 5×5×5 k-mesh, bands at 1 k-point): 4 s on 4 vCPUs (AMD EPYC).", "HSE06 single point with band energies (2 atoms, 5×5×5 k-mesh, bands at 1 k-point): 5 s on 16 vCPUs (AMD EPYC).", "HSE06 single point, 5 runs (cell with vacuum): from 30 s (10 atoms, 9 k-points) to 50 min (44 atoms, 2 k-points) on 16 vCPUs (AMD EPYC), summing to 63 min.", "Together these used 20 vCPU-hours.", "These runs were for 5 cuts of its faces together."]}}